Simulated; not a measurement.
{"formula": "Sc4Pd2AgGa", "space_group": "R-3m", "property": "relaxed structure and formation energy", "method": {"name": "r²SCAN", "program": "dft", "known_error": "On alloys and other crystals with few anions or none in our tests, it missed measured formation enthalpies by 0.05 eV per atom and volumes by 1.5% on average. Its competing phases and elements may have used any of our builds. Put on one zero, their energies agreed within 0.13 meV per atom in nine of ten, but about one magnetic run in fifty ended in another state."}, "notes": ["A learned potential took the relaxation's first steps, and DFT finished it. No distortion of lower symmetry was looked for, except any that an order of spins or orbitals brings, so the crystal may be unstable against one.", "The hull is built from a list of measured and predicted phases of these elements, in the same method. Most of those were relaxed by a learned potential and then loosely by DFT, which in a few left the potential's cell as it was.", "In our tests the cohesive energies of 22 transition metals missed by 0.4 eV per atom on average, and a compound carries its elements' errors in proportion.", "The states at the Fermi level are averaged over about 0.1 eV.", "A label such as Sc1 counts that element's sites, in the structure's order.", "The formation energy is relative to hcp Sc (ferromagnetic in r²SCAN, unlike the real metal; the moments lower that metal by about 40 meV per Sc atom), fcc Pd (ferromagnetic in r²SCAN, unlike the real metal; the moments lower that metal by about 10 meV per Pd atom), fcc Ag and α-Ga.", "Our list of phases has no other structure of this formula, so none was compared."], "structure": {"cell": {"a": 4.713, "c": 23.246}, "sites": [["Sc", "6c", 0, 0, 0.1252], ["Sc", "6c", 0, 0, 0.376], ["Pd", "6c", 0, 0, 0.2475], ["Ag", "3a", 0, 0, 0], ["Ga", "3b", 0, 0, 0.5]], "relaxed_in": "r²SCAN", "before_relaxation": {"source": "a calculated one from the Alexandria database", "space_group": "R-3m", "cell": {"a": 4.74, "c": 23.315}, "sites": [["Sc", "6c", 0, 0, 0.1254], ["Sc", "6c", 0, 0, 0.3759], ["Pd", "6c", 0, 0, 0.2476], ["Ag", "3a", 0, 0, 0], ["Ga", "3b", 0, 0, 0.5]]}}, "values": {"formation_energy_eV_per_atom": -0.682, "energy_above_hull_meV_per_atom": 27, "cohesive_energy_eV_per_atom": 4.43, "band_gap_eV": 0.0, "states_at_fermi_level_per_eV_per_atom": 0.59, "unenhanced_sommerfeld_coefficient_mJ_per_K2_per_mol_of_atoms": 1.39, "density_g_per_cm3": 6.35, "volume_Å3_per_atom": 18.63, "magnetic_order": "none", "dimensions_of_bonding": 3, "is_polar": false, "nearest_neighbours_Å": {"Sc–Pd": 2.84, "Sc–Ga": 2.88, "Sc–Ag": 2.9}, "neighbours": {"Sc1": "4 Pd (1 at 2.84 and 3 at 2.87 Å), 3 Ga at 2.89 Å, 1 Ag at 2.91 Å and 6 Sc at 3.33 Å", "Sc2": "1 Ga at 2.88 Å, 3 Ag at 2.90 Å, 4 Pd (3 at 2.90 and 1 at 2.99 Å) and 6 Sc (3 at 3.33 and 3 at 3.37 Å)", "Pd": "8 Sc at 2.84 to 2.99 Å, 3 Ga at 3.31 Å and 3 Ag at 3.37 Å", "Ag": "8 Sc (6 at 2.90 and 2 at 2.91 Å) and 6 Pd at 3.37 Å", "Ga": "8 Sc (2 at 2.88 and 6 at 2.89 Å) and 6 Pd at 3.31 Å"}, "lowest_mixture_of_other_formulas": [{"formula": "ScPd", "space_group": "Pm-3m", "share_of_atoms": 0.5, "formation_energy_eV_per_atom": -0.908, "structure_is_from": "the Materials Project"}, {"formula": "Sc3Ga2", "space_group": "I4/mcm", "share_of_atoms": 0.312, "formation_energy_eV_per_atom": -0.643, "structure_is_from": "the Materials Project"}, {"formula": "ScAg2", "space_group": "I4/mmm", "share_of_atoms": 0.188, "formation_energy_eV_per_atom": -0.292, "structure_is_from": "the Materials Project"}], "energy_above_that_mixture_meV_per_atom": 27}, "notes_on_the_results": {"notes": ["No lower state came from starting with parallel or opposed spins."]}, "run_times": {"relaxation_and_ground_state": ["The learned potential PET-MAD, first guess at the structure, which DFT may not use (8 atoms): 17 s on 4 vCPUs (AMD EPYC).", "r²SCAN single point, 11 runs: from 8 s (8 atoms, 256 k-points, light settings) to 27 s (16 atoms, 128 k-points, spin-polarised, light settings) on 4 vCPUs (AMD EPYC), summing to 3.0 min.", "r²SCAN relaxation (8 atoms, 256 k-points, 5 steps): 19 s on 4 vCPUs (AMD EPYC).", "r²SCAN single point with band energies (8 atoms, 338 k-points, bands at 154 k-points): 10 s on 16 vCPUs (AMD EPYC).", "Together these used 17 vCPU-minutes."]}}